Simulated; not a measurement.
{"formula": "Au2S", "space_group": "Cmcm", "property": "spin–orbit splittings at the band edges", "method": {"name": "r²SCAN with spin–orbit coupling", "program": "dft", "known_error": "In our tests on 11 semiconductors with no atom heavier than tellurium, r²SCAN's split-off energies were typically 5% under the measured ones (in Carrier and Wei, arXiv:cond-mat/0403409), while its gaps are usually too narrow, and its spin splittings have had only one test against measurement (Sakano et al., arXiv:1205.3005)."}, "notes": ["The bands, and so the gap, were made self-consistent with spin–orbit coupling, with no atom moved.", "The crystal has an inversion, which with time reversal keeps every level twofold, so no band's spins are split.", "Coordinates of k are in the reciprocal axes of the conventional cell."], "caution": "The crystal's structure or ground state is in some doubt; see the notes after the results.", "structure": {"cell": {"a": 4.496, "b": 8.749, "c": 7.28}, "sites": [["Au", "4a", 0, 0, 0], ["Au", "4c", 0, 0.2606, 0.25], ["S", "4c", 0, 0.8361, 0.25]], "relaxed_in": "r²SCAN", "starting_structure": "a calculated one from the Alexandria database"}, "values": {"r²SCAN_gap_without_the_coupling_eV": 0.46, "r²SCAN_gap_with_the_coupling_eV": 0.41, "valence_top_at": "near k = (0.14, 0.02, 0)", "conduction_bottom_at": "near k = (0, 0.08, 0)", "valence_spin_splitting_meV": 0, "valence_spin_splitting_coefficient_α_eV_Å": 0, "conduction_spin_splitting_meV": 0, "conduction_spin_splitting_coefficient_α_eV_Å": 0}, "ground_state": {"method": "r²SCAN", "program": "dft", "energy_above_hull_meV_per_atom": 78, "magnetic_order": "none"}, "notes_on_the_results": {"notes": ["Without the coupling, neither edge is a threefold level that lies clear of the other bands, so no split-off energy is given.", "The remaining notes are on the crystal's structure and ground state.", "The crystal lies 78 meV per atom above another structure of this formula, a measured one (COD 1510461) in space group Pn-3m.", "In r²SCAN, a gap as narrow as this crystal's is often half the real one, or less."]}, "run_times": {"this_property": ["r²SCAN+SOC single point with band energies (6 atoms, 96 k-points, with a search for the band edges over many further k-points): 9 s on 16 vCPUs (AMD EPYC)."]}}